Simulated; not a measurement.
{"formula": "Ag2HgS2", "space_group": "P2_1/c", "property": "infrared spectrum", "method": {"name": "r²SCAN, from the harmonic vibrations at Γ and the Born charges", "program": "dft", "known_error": "In our tests of r²SCAN on 200 measured infrared and Raman lines of 41 crystals, half of the frequencies were within 1.6% and nine in ten within 7%, soft ones worst, but no intensity was compared with a measurement."}, "notes": ["By symmetry, the optical modes are 6Ag + 6Bg, seen in Raman spectra alone; and 8Au + 7Bu, seen in infrared spectra alone.", "The lines are at their harmonic, transverse frequencies. Stability away from Γ wasn't calculated. Only some are described one by one, mostly the strongest. Intensities are areas, averaged over directions and for a mole of the formula as it's written. A relative one has the largest as 100. Brackets give the direction of the field that is absorbed. Only the main shares of the kinetic energy are given. A line with no motion named may still stretch bonds.", "The values leave out spin–orbit coupling.", "The remaining notes are on the crystal's structure and ground state.", "A real form can lie above another if it is made at high pressure or temperature. DFT can also misrank two forms, as r²SCAN puts rutile above anatase, and hcp Co above bcc.", "r²SCAN puts Cu's and Ag's filled d levels too high, so such a compound's gap is typically 0.6 to 1.1 eV too narrow, and can close."], "caution": "Some of these results are doubtful; see the notes after them.", "values": {"infrared_active_lines": 15, "strongest_line_cm-1": 325, "its_intensity_km_per_mol": 229, "total_intensity_km_per_mol": 916, "highest_polar_longitudinal_frequency_cm-1": 344, "lines": [{"frequency_cm-1": 24, "symmetry": "Au (∥ b)", "relative_intensity": 0, "raman_active": false, "kinetic_energy": "Ag 58%, Hg 38%"}, {"frequency_cm-1": 43, "symmetry": "Bu (⊥ b)", "relative_intensity": 6, "raman_active": false, "kinetic_energy": "Hg 49%, Ag 44%"}, {"frequency_cm-1": 50, "symmetry": "Bu (⊥ b)", "relative_intensity": 4, "raman_active": false, "kinetic_energy": "Hg 55%, Ag 42%"}, {"frequency_cm-1": 88, "symmetry": "Bu (⊥ b)", "relative_intensity": 18, "raman_active": false, "kinetic_energy": "Ag 57%, Hg 29%"}, {"frequency_cm-1": 183, "symmetry": "Au (∥ b)", "relative_intensity": 32, "raman_active": false, "kinetic_energy": "S 89%", "motion": "stretches Ag–S"}, {"frequency_cm-1": 193, "symmetry": "Bu (⊥ b)", "relative_intensity": 85, "raman_active": false, "kinetic_energy": "S 78%, Ag 22%", "motion": "stretches Ag–S"}, {"frequency_cm-1": 221, "symmetry": "Bu (⊥ b)", "relative_intensity": 77, "raman_active": false, "kinetic_energy": "S 87%", "motion": "stretches Ag–S"}, {"frequency_cm-1": 228, "symmetry": "Au (∥ b)", "relative_intensity": 39, "raman_active": false, "kinetic_energy": "S 85%", "motion": "stretches Ag–S"}, {"frequency_cm-1": 325, "symmetry": "Bu (⊥ b)", "relative_intensity": 100, "raman_active": false, "kinetic_energy": "S 81%, Hg 19%", "motion": "stretches Hg–S"}, {"frequency_cm-1": 327, "symmetry": "Au (∥ b)", "relative_intensity": 28, "raman_active": false, "kinetic_energy": "S 80%, Hg 19%", "motion": "stretches Hg–S"}], "all_absorbing_lines_cm-1": [24, 39, 43, 50, 50, 60, 69, 88, 94, 183, 193, 221, 228, 325, 327], "their_relative_intensities": [1, 2, 6, 4, 1, 3, 2, 18, 1, 32, 85, 77, 39, 100, 28]}, "structure": {"cell": {"a": 4.127, "b": 7.927, "c": 6.726, "beta": 109.39}, "sites": [["Ag", "4e", 0.3813, 0.1489, 0.5959], ["Hg", "2a", 0, 0, 0], ["S", "4e", 0.1903, 0.6264, 0.2353]], "relaxed_in": "r²SCAN", "starting_structure": "a measured one from the Crystallography Open Database"}, "ground_state": {"method": "r²SCAN", "program": "dft", "energy_above_hull_meV_per_atom": 12, "magnetic_order": "none"}, "notes_on_the_results": {"notes": ["The second strongest line, at 193 cm⁻¹, is 85% as strong as the strongest, so a small error could make them change places.", "The Born charges, as means over directions and each element's atoms, are 1.10 for Ag, 1.91 for Hg and −2.06 for S.", "The remaining notes are on the crystal's structure and ground state.", "The crystal lies 12 meV per atom above another structure of this formula, one from Alexandria in space group C2/m."]}, "run_times": {"this_property": ["r²SCAN DFPT Γ-point phonons, permittivity and Born charges with their ground state (10 atoms, 108 k-points, 864-point k-mesh for the field's response in a reduced basis): 6.5 min on 16 vCPUs (AMD EPYC).", "r²SCAN DFPT permittivity and Born charges with their ground state (10 atoms, 432 k-points, 2,880-point k-mesh for the field's response in a reduced basis): 11 min on 32 vCPUs (Intel Xeon).", "Together these used 7.8 vCPU-hours."]}}